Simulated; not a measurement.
{"formula": "FeAu2", "space_group": "I4/mmm", "property": "band gap", "method": {"name": "HSE06, without phonons or spin–orbit coupling", "program": "dft", "known_error": "In our tests HSE06 closed several narrow gaps, of up to 0.3 eV, and an optical one of 0.75 eV. A zero can also be false where the real crystal has a lower symmetry."}, "notes": ["The remaining notes are on the crystal's structure and ground state.", "r²SCAN puts the magnetic metals Cr, Fe and Co too low in energy beside many of their compounds, so one that has been made can seem unstable, most of all where that element is among its competing phases.", "r²SCAN can give a metal moments that are too large, or that the real one lacks, and can choose the wrong order."], "structure": {"cell": {"a": 2.839, "c": 11.892}, "sites": [["Fe", "2a", 0, 0, 0], ["Au", "4e", 0, 0, 0.3443]], "relaxed_in": "r²SCAN", "starting_structure": "a calculated one from the Alexandria database"}, "values": {"band_gap_eV": 0.0}, "ground_state": {"method": "r²SCAN", "program": "dft", "energy_above_hull_meV_per_atom": 51, "band_gap_eV": 0.0, "band_gap_with_spin_orbit_eV": 0.0, "magnetic_order": "antiferromagnetic"}, "run_times": {"this_property": ["HSE06 single point with band energies (6 atoms, 200 k-points, bands at 5 k-points, spin-polarised): 15 s on 16 vCPUs (AMD EPYC).", "HSE06 single point (6 atoms, 200 k-points, spin-polarised): 10 s on 16 vCPUs (AMD EPYC).", "Together these used 6.7 vCPU-minutes."]}}